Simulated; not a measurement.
{"title": "Ni dissolved in TiAl₃", "series": ["Guests in TiAl₃, on the Al site", "Guests in TiAl₃, on the Ti site", "Ni in intermetallic compounds, on a host atom's site"], "method": "Plane-wave PAW DFT in our DFT code, in a neutral periodic cell of the ideal crystal, of fixed size, at 0 K, with no zero-point energy or spin–orbit coupling. The learned potential PET-MAD-S 1.6 proposed starting structures, and gives none of the values. r²SCAN relaxed them with quicker settings: a 2×2×2 k-mesh, a smearing of 0.2 eV, coarser grids, larger cores for a host's late metals, and plane waves that fade out around 390 eV. r²SCAN's energies are single points at those structures, on a 6×6×5 mesh (interpolated from a coarser one) with that cutoff at 510 eV and a search for lower electronic and magnetic states, and are extrapolated from a smearing of 0.1 eV to none. PBEsol, RPBE and optB86b-vdW gave single points on the coarse mesh, with spin only where r²SCAN has moments and with those structures stretched to each one's own lattice, and take r²SCAN's correction for the mesh.", "definitions": "A solution energy is that of putting one guest atom in the crystal, and is positive where that costs energy. The guest comes from face-centred cubic Ni, whose atoms' moments, in μB, are 0.7 in r²SCAN, 0.6 in PBEsol, 0.7 in RPBE and 0.6 in optB86b-vdW. A removed host atom goes to a reservoir at either of two limits. Each is where the host meets that pure element (hexagonal close-packed Ti; face-centred cubic Al) or, if that comes first, where the other element's vacancies cost nothing. Each method has its own limits, which are named as in r²SCAN. These are outer bounds, which ignore antisites, the host's other compounds and any that the guest would form. A relaxation volume is by how much the defect would swell the crystal at a fixed shape (which the bulk modulus also assumes), from the cell's pressure. The strain energy is roughly what that swelling would take off the solution energy, and hasn't been taken off. A route's highest saddle includes the making of any vacancy, and so is its activation energy in equilibrium, along its easiest direction. Routes and sites that aren't listed aren't compared, and may be lower.", "known_errors": "These solution energies haven't been checked against measurements. In compounds, activation energies were on average 51% off the measured ones, and 9 of 10 were too high. That misses our mark for the values. In tests, a final mesh 1.6 times as dense moved 9 solution energies by 0.03 eV on average (0.9% of their size, and 0.06 eV at most). Cells of twice the size moved 15 solution energies by 0.05 eV on average (1.4% of their size, and 0.19 eV at most). VASP in our DFT code's place moved 9 solution energies by 0.01 eV on average (0.3% of their size, and 0.03 eV at most).", "doubts": ["Some of these results are doubtful; see the notes after them."], "host": {"name": "TiAl₃", "structure": "TiAl₃ type", "space_group": "I4/mmm (139)", "r²SCAN lattice constants, Å": [3.825, 3.825, 8.56], "r²SCAN bulk modulus, GPa": 115, "supercell": "108 sites, at least 11.48 Å from their images", "formation energy, eV per atom": {"r²SCAN": -0.43, "PBEsol": -0.4, "RPBE": -0.39, "optB86b-vdW": -0.4}, "r²SCAN mean Bader charges, e": {"Ti": 0.9, "Al": -0.3}, "r²SCAN chemical potentials, in eV from the pure elements'": {"Ti-rich": {"Ti": 0.0, "Al": -0.58}, "Al-rich": {"Ti": -1.74, "Al": 0.0}}}, "sites": {"on the Ti site": {"solution energy, eV": {"against pure Ti": {"r²SCAN": 1.41, "PBEsol": 1.26, "RPBE": 1.13, "optB86b-vdW": 1.22}, "Ti-rich": {"r²SCAN": 1.41, "PBEsol": 1.26, "RPBE": 1.13, "optB86b-vdW": 1.22}, "Al-rich": {"r²SCAN": -0.32, "PBEsol": -0.36, "RPBE": -0.42, "optB86b-vdW": -0.39}}, "agreement": "r²SCAN, PBEsol, RPBE and optB86b-vdW put its value against pure Ti from 1.13 to 1.41 eV, a spread of 20% of r²SCAN's value.", "in r²SCAN": {"guest's nearest atoms' distances, Å": {"Al": [2.6, 2.61, 2.62, 2.63, 2.87, 2.87, 2.88, 2.88, 2.89, 2.89, 2.9, 2.9]}, "guest's Bader charge, e": -1.0, "guest's Bader volume, Å³": 18.0, "guest's moment, μB": 0.0, "relaxation volume, Å³": -6.3, "those distances in the perfect crystal, Å": {"Al": [2.71, 2.71, 2.71, 2.71, 2.87, 2.87, 2.87, 2.87, 2.87, 2.87, 2.87, 2.87]}, "guest's distance from the site, Å": 0.02, "largest move of a host atom, Å": 0.09, "strain energy of the fixed cell, eV": 0.01, "atoms around the guest (x y z from it, Å)": "Al -1.84 -1.84 0.00; Al 1.86 -1.83 0.00; Al -1.84 1.87 0.00; Al 1.86 1.87 0.00; Al 0.01 -1.92 2.14; Al 0.01 -1.92 -2.14; Al -1.92 0.02 2.14; Al -1.92 0.02 -2.14; Al 1.95 0.02 2.14; Al 1.95 0.02 -2.14; Al 0.01 1.95 2.14; Al 0.01 1.95 -2.14"}}, "on the Al site": {"solution energy, eV": {"against pure Al": {"r²SCAN": 0.59, "PBEsol": 0.47, "RPBE": 0.39, "optB86b-vdW": 0.46}, "Ti-rich": {"r²SCAN": 0.01, "PBEsol": -0.07, "RPBE": -0.13, "optB86b-vdW": -0.07}, "Al-rich": {"r²SCAN": 0.59, "PBEsol": 0.47, "RPBE": 0.39, "optB86b-vdW": 0.46}}, "agreement": "r²SCAN, PBEsol, RPBE and optB86b-vdW put its value against pure Al from 0.39 to 0.59 eV, a spread of 34% of r²SCAN's value.", "in r²SCAN": {"guest's nearest atoms' distances, Å": {"Al": [2.6, 2.6, 2.61, 2.61, 2.74, 2.74, 2.75, 2.75], "Ti": [2.87, 2.87, 2.88, 2.88]}, "guest's Bader charge, e": -1.49, "guest's Bader volume, Å³": 18.8, "guest's moment, μB": 0.0, "relaxation volume, Å³": -5.0, "those distances in the perfect crystal, Å": {"Al": [2.71, 2.71, 2.71, 2.71, 2.87, 2.87, 2.87, 2.87], "Ti": [2.87, 2.87, 2.87, 2.87]}, "guest's distance from the site, Å": 0.01, "largest move of a host atom, Å": 0.13, "strain energy of the fixed cell, eV": 0.01, "atoms around the guest (x y z from it, Å)": "Al -1.84 1.84 -0.01; Al 1.84 -1.84 -0.01; Al 1.84 1.84 -0.01; Al -1.84 -1.84 -0.01; Al 0.00 -1.86 2.02; Al 0.00 1.86 2.02; Al -1.86 0.00 -2.03; Al 1.86 0.00 -2.03; Ti -1.93 0.00 2.13; Ti 1.93 0.00 2.13; Ti 0.00 1.93 -2.14; Ti 0.00 -1.93 -2.14", "each Wyckoff site's energy over the lowest, with the quicker settings, eV": [["2b", 0.6], ["4d", 0.0]]}}}, "compared": {"Ti-rich": {"lowest of these sites": {"r²SCAN": "Al site", "PBEsol": "Al site", "RPBE": "Al site", "optB86b-vdW": "Al site"}, "each route's highest saddle over the guest on its lowest site, eV": {"by Al vacancies": {"r²SCAN": 3.1, "PBEsol": 3.09, "RPBE": 2.76, "optB86b-vdW": 2.89}}}, "Al-rich": {"lowest of these sites": {"r²SCAN": "Ti site", "PBEsol": "Ti site", "RPBE": "Ti site", "optB86b-vdW": "Ti site"}, "each route's highest saddle over the guest on its lowest site, eV": {"by Al vacancies": {"r²SCAN": 4.59, "PBEsol": 4.46, "RPBE": 4.09, "optB86b-vdW": 4.28}}}}, "notes_on_the_results": {"doubts": ["The route by Al vacancies has doubts, which its own record lists."]}, "run_times": ["r²SCAN relaxation of the perfect supercell, in our DFT code (108 atoms): 36 s on 16 vCPUs (AMD EPYC).", "r²SCAN single points at the full cutoff, on the fine mesh with a search for lower electronic states, and on the coarse mesh, in our DFT code, 2 runs (108 atoms): 828 to 992 s each on 16 vCPUs (AMD EPYC, Intel Xeon).", "single points in PBEsol, RPBE, optB86b-vdW, in our DFT code, 3 runs (108 atoms): 81 to 165 s each on 8 vCPUs (AMD EPYC).", "relaxations of a reference crystal or molecule in each functional, in our DFT code, 8 runs (1 to 4 atoms): 4 to 53 s each on 8 vCPUs (AMD EPYC).", "a search for single sites' forms with the learned potential PET-MAD-S 1.6, which only proposes structures, 2 runs (108 atoms): 130 to 134 s each on 4 vCPUs (AMD EPYC, Intel Xeon).", "r²SCAN relaxations of one site, in our DFT code, 2 runs (108 atoms): 131 to 449 s each on 8 vCPUs (AMD EPYC).", "r²SCAN single points at the full cutoff, on the fine mesh with a search for lower electronic states, and on the coarse mesh, in our DFT code (108 atoms): 398 s on 32 vCPUs (AMD EPYC)."]}